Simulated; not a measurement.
{"material": "amorphous SiO₂/largely crystalline HfO₂ with an oxide layer of Sn, at 3.6×10¹⁴ cations/cm²", "family": "thinner and thicker dipole layers between amorphous silica and largely crystalline hafnia", "design": {"dopant": "Sn", "codopant": null, "share": 50, "cations": 4}, "added_cations_1e14_per_cm2": {"Sn": 3.63}, "method": "Learned potentials made this structure. NEP89 quenched the two films, and PET-MAD relaxed them, and then, with every mass set to 25 u, melted the middle of the stack at 5000 K, held it at 3200 K for 4.5 ps, cooled it to 1400 K in 9 ps and then to 100 K, and relaxed it. r²SCAN at 500 eV (PAW, Γ point, dipole correction) then relaxed it for up to 12 steps, towards 0.12 eV/Å. Atoms tagged 0 stayed where the potentials put them, and those tagged 2 moved as one body. The undoped stacks' and crystalline oxides' values were calculated beforehand in the DFT code, with the same PAW files. A threshold shift is the vacuum step of a blank, which is the same stack with a layer of HfO₂, less this stack's. The blank's layer has as many cations as this one. What HSE06 adds to the blank is taken from a blank with eight. No cell was tested for whether bonds still join the silica to the hafnia.", "check_against_measurements": "At this dose the method failed its check. With La, Al and Y, mean shifts from the blank were 0.165 V off, where predicting no shift gives 0.166, though the three came out in the measured order. From the stack with no layer, which wasn't the check's zero, they were 0.05 V off. The measured values were interpolated or scaled from other doses, and the other elements and quantities are unchecked at this one. No measured shift was compared for Sn.", "limits": "There is no silicon channel, gate metal or fixed charge, and the layer was put at the interface by hand. The potentials have no explicit long-range electrostatics. PET-MAD's energies favour large dipoles more than r²SCAN's do, so it probably exaggerates differences between layers. The slab's free faces can set its gap. The melt's height is fixed by an assumed volume for each oxide, which the added thickness mostly repeats.", "note": "This is one small glass. Its step scatters from glass to glass by 0.6 to 1.2 V, depending on the layer, so only the mean of many is a prediction. A state's shares are as the DFT code divides it among the atoms, and another division would give other shares.", "zero_of_the_shifts": "The blank only adds HfO₂ to HfO₂, which should shift nothing, yet its vacuum step lies 0.21 ± 0.05 V from that of the stack with no layer, for an unknown cause. So the zero of these shifts is unsure by about that much, and those from the blank were mostly more negative than the measured ones. This layer's mean shift is negative from the blank and positive from the stack with no layer, so the calculation doesn't show which way it moves a threshold.", "threshold_shift_of_all_cells_V": {"mean": -0.082, "standard_error": 0.066, "cells": 118, "mean_from_the_stack_with_no_layer": 0.111}, "r2SCAN": {"vacuum_step_hafnia_less_silica_eV": -1.927, "slab_gap_eV": 3.349, "highest_filled_state_shares": {"Si": 0.02, "O": 0.96, "Hf": 0.0, "Sn": 0.01}, "lowest_empty_state_shares": {"Si": 0.03, "O": 0.58, "Hf": 0.09, "Sn": 0.3}, "threshold_shift_V": 0.064, "largest_force_left_eV_per_angstrom": 1.028, "dopants": {"Sn": {"effective_coordination_number": 4.78, "oxygen_bond_angstrom": 2.032, "share_of_its_oxygens_on_Si": 0.42, "share_of_its_oxygens_on_Hf": 0.63}}, "Si_O_Si_bridges": 43, "oxygens_on_one_Si": 10, "O_O_bonds": 0}, "structure_from_the_learned_potentials": {"cell_angstrom": [10.5, 10.5, 28.0], "elements": "Si O Si O O O O O O Si O O O O Si Si O Si O Si O O O O Si O Si Si O O Si O O Si Si Si O O O Si O Si O O O Si Si Si Si O O O O O O O O O O O Si Si O O Si O O Si O O O O Hf O O O O O O O O O O O Hf Hf Hf O Hf O O O O O Hf Hf O O Hf O Hf O O O Hf O O O O Hf Hf O O Hf O O O O Hf Hf O O Hf Hf O O Hf O O Hf O O O Hf Hf O O O Hf O Hf O Hf O O O O O O Sn O Sn O O Sn Sn", "tags": "111010101100101011100001100001100000100110101101111001101110001000011100111121222112111212221112212122221211222122212111211211122111122112212222111111111111", "positions_angstrom": [[5.91, 8.534, 11.544], [10.147, 1.098, 10.367], [3.571, 7.246, 12.551], [9.895, 1.526, 6.312], [7.006, 6.609, 14.217], [2.95, 8.216, 5.59], [6.713, 7.129, 11.698], [3.954, 6.67, 9.015], [7.776, 2.399, 10.994], [8.677, 1.038, 11.054], [7.539, 0.433, 5.544], [5.524, 9.154, 5.515], [4.667, 6.013, 12.776], [8.316, 4.594, 7.956], [7.486, 10.487, 13.477], [4.426, 3.384, 8.838], [5.726, 9.176, 17.012], [7.042, 5.194, 8.8], [1.855, 2.245, 10.63], [0.412, 2.685, 6.855], [1.203, 8.597, 7.501], [1.874, 0.763, 8.48], [1.94, 2.366, 6.439], [6.448, 6.721, 8.465], [5.539, 1.546, 15.206], [10.326, 4.081, 6.29], [7.068, 9.426, 5.985], [8.041, 10.284, 8.585], [0.317, 2.795, 8.484], [5.611, 8.708, 9.966], [3.042, 2.895, 11.504], [9.375, 7.399, 7.536], [2.1, 6.208, 7.084], [9.219, 7.242, 5.918], [4.06, 9.236, 6.245], [2.875, 1.327, 7.29], [2.4, 4.281, 12.116], [3.12, 4.274, 8.51], [8.546, 5.795, 5.593], [7.957, 3.944, 11.514], [7.79, 9.588, 14.838], [1.636, 7.568, 6.312], [6.696, 9.65, 12.376], [5.764, 4.244, 8.485], [7.662, 4.965, 10.28], [6.314, 6.036, 12.846], [8.265, 1.59, 6.421], [5.133, 7.757, 8.738], [1.009, 6.928, 10.705], [4.312, 3.09, 10.47], [7.864, 10.395, 10.174], [0.289, 7.352, 5.385], [3.415, 0.221, 6.246], [0.133, 6.256, 11.867], [2.459, 7.316, 11.364], [9.588, 9.929, 8.249], [9.408, 3.814, 12.232], [4.488, 8.541, 12.296], [8.754, 0.557, 12.624], [7.849, 1.303, 7.999], [10.303, 8.498, 8.299], [2.657, 5.803, 8.559], [1.408, 5.858, 9.556], [7.112, 9.356, 7.617], [8.732, 4.411, 6.412], [4.313, 8.902, 7.796], [8.168, 8.371, 5.384], [0.904, 1.668, 9.491], [3.348, 1.948, 12.782], [0.169, 8.083, 9.862], [4.19, 2.051, 7.935], [7.878, 3.098, 5.919], [3.816, 9.947, 17.122], [6.298, 1.227, 16.64], [0.573, 5.981, 19.109], [9.361, 0.857, 17.056], [0.603, 4.292, 22.615], [3.966, 5.95, 18.974], [4.105, 4.292, 22.615], [0.604, 9.541, 22.616], [9.356, 1.882, 20.606], [4.154, 0.602, 15.304], [4.165, 0.718, 18.699], [7.605, 9.54, 22.615], [7.64, 10.028, 17.238], [4.202, 4.842, 17.306], [5.724, 7.617, 18.492], [4.106, 9.54, 22.615], [2.134, 7.132, 18.39], [5.855, 9.858, 20.796], [5.853, 1.885, 20.606], [9.356, 9.857, 20.795], [5.814, 6.189, 17.137], [4.8, 2.977, 14.984], [1.416, 7.303, 15.243], [2.354, 8.39, 22.186], [4.101, 7.1, 22.553], [8.463, 6.494, 16.558], [9.356, 3.141, 22.188], [6.587, 1.216, 14.035], [4.105, 5.725, 21.085], [7.607, 4.291, 22.616], [7.607, 7.099, 22.556], [4.106, 1.851, 22.563], [9.453, 7.244, 18.366], [2.354, 4.61, 20.797], [3.822, 8.462, 18.52], [2.045, 8.818, 16.589], [9.356, 4.605, 20.793], [5.855, 3.14, 22.189], [9.356, 8.39, 22.187], [7.482, 0.707, 18.903], [0.605, 7.099, 22.56], [4.106, 0.478, 21.09], [2.349, 7.136, 20.602], [1.03, 2.956, 14.539], [0.606, 1.85, 22.561], [5.914, 3.719, 17.088], [7.535, 4.858, 17.338], [0.484, 10.062, 17.404], [2.357, 1.888, 20.608], [7.599, 8.477, 18.583], [9.407, 2.287, 18.466], [2.355, 3.142, 22.19], [0.589, 8.568, 18.738], [9.364, 8.848, 16.854], [2.378, 2.182, 18.465], [5.856, 4.608, 20.798], [5.856, 7.133, 20.604], [5.917, 2.208, 18.496], [7.814, 5.928, 18.977], [0.471, 6.442, 16.897], [7.666, 3.269, 18.773], [7.606, 0.475, 21.088], [0.604, 5.727, 21.086], [9.22, 3.78, 16.772], [4.083, 3.264, 18.707], [7.605, 1.849, 22.558], [0.606, 0.478, 21.089], [10.316, 8.062, 14.365], [7.607, 5.724, 21.086], [9.358, 7.133, 20.604], [5.855, 8.39, 22.186], [2.356, 9.862, 20.798], [0.6, 0.835, 18.997], [2.138, 0.826, 16.959], [6.883, 4.529, 12.607], [2.816, 7.398, 13.942], [2.9, 6.232, 16.632], [8.518, 7.667, 14.965], [0.676, 5.437, 14.62], [0.638, 4.298, 16.322], [2.616, 3.508, 16.574], [0.693, 3.291, 18.222], [0.59, 4.558, 12.834], [2.913, 2.332, 14.69]]}, "structure_after_r2SCAN": {"cell_angstrom": [10.5, 10.5, 28.0], "elements": "Si O Si O O O O O O Si O O O O Si Si O Si O Si O O O O Si O Si Si O O Si O O Si Si Si O O O Si O Si O O O Si Si Si Si O O O O O O O O O O O Si Si O O Si O O Si O O O O Hf O O O O O O O O O O O Hf Hf Hf O Hf O O O O O Hf Hf O O Hf O Hf O O O Hf O O O O Hf Hf O O Hf O O O O Hf Hf O O Hf Hf O O Hf O O Hf O O O Hf Hf O O O Hf O Hf O Hf O O O O O O Sn O Sn O O Sn Sn", "tags": "111010101100101011100001100001100000100110101101111001101110001000011100111121222112111212221112212122221211222122212111211211122111122112212222111111111111", "positions_angstrom": [[5.821, 8.685, 11.496], [10.129, 1.151, 10.382], [3.481, 7.389, 12.485], [9.895, 1.526, 6.312], [6.905, 6.554, 14.208], [2.95, 8.216, 5.59], [6.688, 7.339, 11.814], [3.954, 6.67, 9.015], [7.734, 2.542, 10.83], [8.622, 1.176, 10.976], [7.539, 0.433, 5.544], [5.524, 9.154, 5.515], [4.557, 6.153, 12.731], [8.316, 4.594, 7.956], [7.206, 10.828, 13.311], [4.426, 3.384, 8.838], [5.459, 9.498, 16.81], [7.021, 5.232, 8.736], [1.844, 2.297, 10.589], [0.412, 2.685, 6.855], [1.203, 8.597, 7.501], [1.874, 0.763, 8.48], [1.94, 2.366, 6.439], [6.418, 6.737, 8.347], [5.14, 1.713, 14.954], [10.326, 4.081, 6.29], [7.068, 9.426, 5.985], [8.041, 10.284, 8.585], [0.317, 2.795, 8.484], [5.613, 8.698, 9.911], [3.009, 2.959, 11.472], [9.375, 7.399, 7.536], [2.1, 6.208, 7.084], [9.219, 7.242, 5.918], [4.06, 9.236, 6.245], [2.875, 1.327, 7.29], [2.357, 4.346, 12.07], [3.12, 4.274, 8.51], [8.546, 5.795, 5.593], [7.856, 4.069, 11.429], [7.413, 9.884, 14.666], [1.636, 7.568, 6.312], [6.475, 9.954, 12.21], [5.764, 4.244, 8.485], [7.6, 5.15, 10.241], [6.193, 6.116, 12.785], [8.265, 1.59, 6.421], [5.122, 7.748, 8.695], [0.983, 6.946, 10.679], [4.309, 3.122, 10.467], [7.86, 10.451, 10.165], [0.289, 7.352, 5.385], [3.415, 0.221, 6.246], [0.179, 6.319, 11.917], [2.422, 7.435, 11.273], [9.588, 9.929, 8.249], [9.259, 4.02, 12.19], [4.399, 8.674, 12.225], [8.572, 0.808, 12.584], [7.849, 1.303, 7.999], [10.303, 8.498, 8.299], [2.657, 5.803, 8.559], [1.4, 5.866, 9.553], [7.112, 9.356, 7.617], [8.732, 4.411, 6.412], [4.313, 8.902, 7.796], [8.168, 8.371, 5.384], [0.902, 1.676, 9.485], [3.289, 1.952, 12.714], [0.116, 8.08, 9.858], [4.19, 2.051, 7.935], [7.878, 3.098, 5.919], [3.558, 10.251, 16.845], [5.922, 1.545, 16.406], [0.221, 6.349, 18.737], [9.02, 1.339, 16.775], [0.226, 4.703, 22.304], [3.614, 6.314, 18.679], [3.728, 4.704, 22.304], [0.227, 9.953, 22.304], [8.979, 2.294, 20.294], [3.991, 0.538, 14.978], [3.732, 1.09, 18.375], [7.228, 9.952, 22.303], [7.317, 10.455, 16.999], [3.801, 5.188, 17.03], [5.48, 7.934, 18.196], [3.729, 9.952, 22.304], [1.794, 7.654, 18.132], [5.478, 10.269, 20.484], [5.476, 2.296, 20.295], [8.979, 10.269, 20.483], [5.358, 6.587, 16.764], [4.203, 3.052, 15.032], [1.096, 7.619, 14.902], [1.977, 8.802, 21.875], [3.724, 7.512, 22.242], [8.006, 7.086, 16.433], [8.979, 3.552, 21.877], [6.292, 1.569, 13.828], [3.728, 6.137, 20.774], [7.23, 4.703, 22.305], [7.23, 7.51, 22.244], [3.729, 2.262, 22.251], [9.07, 7.796, 18.134], [1.977, 5.021, 20.486], [3.534, 8.793, 18.24], [1.726, 9.21, 16.302], [8.979, 5.016, 20.482], [5.478, 3.552, 21.878], [8.979, 8.801, 21.875], [7.145, 1.177, 18.626], [0.228, 7.51, 22.248], [3.729, 0.89, 20.778], [1.972, 7.548, 20.29], [0.702, 2.919, 14.057], [0.229, 2.262, 22.25], [5.554, 4.127, 16.751], [7.128, 5.318, 17.0], [0.156, 10.493, 17.051], [1.98, 2.3, 20.296], [7.311, 8.969, 18.401], [9.024, 2.749, 18.197], [1.978, 3.554, 21.879], [0.246, 9.053, 18.482], [9.042, 9.348, 16.605], [2.017, 2.588, 18.135], [5.479, 5.02, 20.486], [5.479, 7.545, 20.292], [5.571, 2.634, 18.18], [7.246, 6.418, 18.67], [-0.021, 7.187, 16.619], [7.272, 3.737, 18.454], [7.229, 0.887, 20.777], [0.227, 6.139, 20.774], [8.974, 4.395, 16.675], [3.751, 3.636, 18.423], [7.228, 2.26, 22.246], [0.229, 0.889, 20.778], [9.968, 8.355, 14.044], [7.23, 6.136, 20.775], [8.981, 7.545, 20.292], [5.478, 8.802, 21.874], [1.979, 10.273, 20.487], [0.351, 1.212, 18.634], [1.845, 1.325, 16.405], [6.696, 4.607, 12.476], [2.699, 7.62, 13.852], [2.33, 6.536, 16.458], [8.195, 7.994, 14.709], [0.511, 5.616, 14.621], [0.368, 5.15, 16.66], [2.07, 3.984, 16.501], [0.312, 3.721, 18.273], [0.524, 4.563, 12.846], [2.426, 2.286, 14.51]]}, "run_times": ["melt and quench of 2 cells with the learned potential PET-MAD, 64 runs (156 atoms): 2,024 to 5,084 s each on 4 vCPUs (AMD EPYC, Intel Xeon).", "r²SCAN relaxation, 128 runs (156 atoms): 91 to 918 s each on 16 vCPUs (AMD EPYC, Intel Xeon).", "HSE06 single point, 4 runs (156 atoms): 401 to 711 s each on 16 vCPUs (AMD EPYC, Intel Xeon)."]}